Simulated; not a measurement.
{"formula": "MnTa3(PO4)6", "space_group": "P1", "property": "dielectric response", "method": {"name": "r²SCAN+U (U = 1.7 eV on Mn) finite displacements for the vibrations and the Born charges, by forces and Berry phases, and HSE06 perturbation theory for the electronic permittivity, at 0 K, in its magnetic order", "program": "dft", "known_error": "In our tests of this method on magnetic insulators in which HSE06 gave a value, most of them with a U, the electronic permittivity was typically 5% from the measured one (12 crystals, whose mean errors reached 10%), and the static one typically 7% (15, many measured at room temperature, whose mean errors reached 21%)."}, "notes": ["Perturbation theory here doesn't take r²SCAN with spin, so the electronic permittivity is HSE06's, on the same structure.", "The indices and the reflectance, at normal incidence, hold well below the gap and above the vibrations, and the polarisability is by Clausius and Mossotti's relation. A single permittivity is a mean over directions, and the single index and the reflectance follow from the mean electronic permittivity. The principal indices are listed lowest first, and the birefringence is their spread.", "Tensors have x along a and y in the plane of a and b, and a Born tensor is that of the atom at its site's listed position, with a row for each direction of the field. An element's sites are numbered in the structure's order.", "The listed frequencies are harmonic, at Γ and transverse, with each degenerate set given once. Stability away from Γ wasn't calculated.", "The static permittivity is for a cell that keeps its shape, so it leaves out any part from a piezoelectric strain.", "The values leave out spin–orbit coupling.", "The remaining notes are on the crystal's structure and ground state.", "In our tests on oxides, the gap in r²SCAN with a U missed measured ones by 0.5 eV on average, and was about as often too wide as too narrow.", "r²SCAN+U can choose the wrong magnetic order, or give one to a crystal that really has none.", "With a U, an order of the d orbitals can distort a crystal far more than it really does."], "caution": "Some of these results are doubtful; see the notes after them.", "structure": {"cell": {"a": 8.564, "b": 8.609, "c": 8.881, "alpha": 90.75, "beta": 118.04, "gamma": 119.62}, "sites": [["Mn", "1a", 0, 0, 0], ["Ta", "1a", 0.4223, 0.7106, 0.1376], ["Ta", "1a", 0.4279, 0.2131, 0.6456], ["Ta", "1a", 0.994, 0.4969, 0.4938], ["P", "1a", 0.2038, 0.8223, 0.3146], ["P", "1a", 0.2055, 0.8906, 0.823], ["P", "1a", 0.4881, 0.3808, 0.311], ["P", "1a", 0.4964, 0.6107, 0.8161], ["P", "1a", 0.9292, 0.3204, 0.8211], ["P", "1a", 0.93, 0.1045, 0.308], ["O", "1a", 0.0434, 0.8916, 0.8474], ["O", "1a", 0.0459, 0.8399, 0.1591], ["O", "1a", 0.082, 0.6379, 0.3487], ["O", "1a", 0.0854, 0.7288, 0.6521], ["O", "1a", 0.1132, 0.505, 0.9817], ["O", "1a", 0.1255, 0.1358, 0.4805], ["O", "1a", 0.2848, 0.5585, 0.6462], ["O", "1a", 0.3195, 0.2066, 0.1519], ["O", "1a", 0.3431, 0.074, 0.7952], ["O", "1a", 0.3449, 0.9855, 0.4909], ["O", "1a", 0.3618, 0.8647, 0.9824], ["O", "1a", 0.3634, 0.8122, 0.2854], ["O", "1a", 0.4683, 0.5495, 0.2817], ["O", "1a", 0.4676, 0.6095, 0.9753], ["O", "1a", 0.4936, 0.3529, 0.4842], ["O", "1a", 0.5118, 0.442, 0.7907], ["O", "1a", 0.6803, 0.7925, 0.8424], ["O", "1a", 0.7101, 0.4461, 0.3486], ["O", "1a", 0.7178, 0.2771, 0.7951], ["O", "1a", 0.7289, 0.9186, 0.2735], ["O", "1a", 0.9054, 0.2644, 0.3435], ["O", "1a", 0.919, 0.3635, 0.6497], ["O", "1a", 0.9517, 0.1085, 0.1485], ["O", "1a", 0.9535, 0.1617, 0.8423]], "relaxed_in": "r²SCAN+U (U = 1.7 eV on Mn)", "starting_structure": "a guess, made by putting other elements into another crystal's structure, and relaxing or resizing it with learned potentials"}, "values": {"static_permittivity": 9.45, "electronic_permittivity": 2.99, "ionic_permittivity": 6.47, "refractive_index": 1.73, "principal_refractive_indices": [1.708, 1.727, 1.749], "birefringence": 0.041, "reflectance_below_the_gap": 0.071, "electronic_polarisability_Å3_per_formula_unit": 45.3, "static_permittivity_tensor": [[9.6, 0.13, 0.02], [0.13, 9.56, -0.01], [0.02, -0.01, 9.2]], "electronic_permittivity_tensor": [[3.04, -0.01, -0.04], [-0.01, 2.99, 0.01], [-0.04, 0.01, 2.93]], "born_charges_e": [{"site": "Mn", "mean": 3.84, "tensor": [[4.12, -0.2, -0.23], [0.08, 3.66, 0.07], [-0.28, -0.04, 3.73]]}, {"site": "Ta1", "mean": 6.87, "tensor": [[6.93, -0.59, -0.01], [0.52, 6.8, -0.06], [-0.02, 0.06, 6.87]]}, {"site": "Ta2", "mean": 6.9, "tensor": [[6.92, -0.16, -0.06], [0.22, 7.07, 0.04], [-0.02, 0.03, 6.71]]}, {"site": "Ta3", "mean": 6.98, "tensor": [[7.08, -0.31, -0.15], [0.12, 6.97, -0.01], [-0.07, 0.09, 6.88]]}, {"site": "P1", "mean": 4.62, "tensor": [[4.7, 0.14, -0.8], [-0.45, 4.91, 0.2], [-1.33, -0.63, 4.25]]}, {"site": "P2", "mean": 4.75, "tensor": [[4.73, 0.17, -0.26], [-0.67, 5.15, -0.29], [-1.19, -1.01, 4.37]]}, {"site": "P3", "mean": 4.61, "tensor": [[4.68, 0.41, 0.28], [-0.15, 4.87, -0.75], [1.22, -0.81, 4.27]]}, {"site": "P4", "mean": 4.59, "tensor": [[5.13, -0.02, -0.05], [-0.67, 4.17, 0.37], [-0.48, 1.13, 4.45]]}, {"site": "P5", "mean": 4.56, "tensor": [[4.71, 0.89, 0.4], [0.25, 4.56, -0.15], [1.25, -0.19, 4.42]]}, {"site": "P6", "mean": 4.79, "tensor": [[5.2, 0.53, 0.07], [-0.23, 4.57, 0.72], [-0.07, 1.19, 4.61]]}, {"site": "O1", "mean": -1.97, "tensor": [[-3.48, 0.11, 0.76], [0.5, -1.07, -0.1], [1.45, 0.07, -1.38]]}, {"site": "O2", "mean": -1.71, "tensor": [[-1.45, 0.34, -0.44], [0.48, -1.69, 0.7], [-0.42, 0.69, -2.0]]}, {"site": "O3", "mean": -2.4, "tensor": [[-1.54, -1.05, 0.61], [-1.05, -3.83, 1.28], [0.8, 1.55, -1.82]]}, {"site": "O4", "mean": -2.27, "tensor": [[-1.58, 0.75, 0.89], [0.87, -2.53, -1.49], [0.97, -1.25, -2.7]]}, {"site": "O5", "mean": -2.19, "tensor": [[-1.63, -0.87, -0.95], [-0.74, -2.26, -1.25], [-0.9, -1.35, -2.67]]}, {"site": "O6", "mean": -2.2, "tensor": [[-2.81, -0.01, -1.74], [0.05, -1.1, -0.04], [-1.44, -0.12, -2.68]]}, {"site": "O7", "mean": -2.25, "tensor": [[-3.03, -0.04, -1.69], [0.16, -1.09, 0.04], [-1.5, -0.22, -2.63]]}, {"site": "O8", "mean": -1.71, "tensor": [[-1.27, -0.39, -0.46], [-0.19, -1.86, -0.63], [-0.42, -0.65, -2.0]]}, {"site": "O9", "mean": -2.39, "tensor": [[-1.53, -1.03, 0.56], [-1.19, -3.86, 1.31], [0.82, 1.52, -1.78]]}, {"site": "O10", "mean": -2.23, "tensor": [[-1.5, 0.73, 0.92], [0.8, -2.57, -1.65], [0.83, -1.21, -2.63]]}, {"site": "O11", "mean": -2.19, "tensor": [[-1.54, 0.71, -0.73], [0.83, -2.49, 1.41], [-0.7, 1.36, -2.55]]}, {"site": "O12", "mean": -2.39, "tensor": [[-4.15, 0.51, 1.4], [0.45, -1.17, -0.23], [1.9, -0.21, -1.86]]}, {"site": "O13", "mean": -2.38, "tensor": [[-1.53, 1.15, -0.53], [1.07, -3.81, 1.3], [-0.77, 1.71, -1.8]]}, {"site": "O14", "mean": -2.23, "tensor": [[-2.82, 0.03, 1.6], [0.16, -1.09, -0.16], [1.69, -0.08, -2.77]]}, {"site": "O15", "mean": -2.21, "tensor": [[-1.56, -0.86, 0.92], [-0.76, -2.44, 1.63], [0.57, 1.35, -2.62]]}, {"site": "O16", "mean": -2.39, "tensor": [[-2.37, 1.81, 0.91], [1.44, -3.05, -1.08], [0.89, -1.38, -1.75]]}, {"site": "O17", "mean": -1.83, "tensor": [[-1.85, -1.04, -0.45], [-0.76, -2.26, -0.51], [-0.45, -0.83, -1.37]]}, {"site": "O18", "mean": -2.39, "tensor": [[-4.17, -0.41, -1.43], [-0.42, -1.17, -0.12], [-1.75, -0.09, -1.82]]}, {"site": "O19", "mean": -2.37, "tensor": [[-4.23, -0.42, -1.42], [-0.71, -1.14, -0.23], [-1.63, -0.1, -1.75]]}, {"site": "O20", "mean": -2.39, "tensor": [[-2.44, -1.63, -0.84], [-1.59, -3.01, -1.05], [-1.05, -1.42, -1.73]]}, {"site": "O21", "mean": -2.43, "tensor": [[-2.4, 1.57, 0.93], [1.51, -3.0, -1.2], [1.02, -1.51, -1.9]]}, {"site": "O22", "mean": -2.25, "tensor": [[-1.59, -0.92, 0.9], [-0.75, -2.48, 1.5], [0.59, 1.41, -2.67]]}, {"site": "O23", "mean": -1.91, "tensor": [[-2.34, -0.33, 1.34], [0.06, -1.06, -0.13], [1.1, 0.14, -2.32]]}, {"site": "O24", "mean": -1.82, "tensor": [[-1.37, 0.43, -0.25], [0.75, -2.72, 0.57], [-0.59, 0.83, -1.38]]}], "infrared_active_frequencies_cm-1": [50, 55, 95, 98, 110, 113, 120, 124, 124, 133, 133, 139, 147, 151, 157, 171, 173, 176, 188, 197, 205, 212, 215, 222, 233, 237, 241, 244, 259, 265, 269, 270, 282, 284, 302, 306, 310, 312, 316, 324, 326, 341, 359, 362, 373, 377, 379, 407, 408, 418, 420, 421, 435, 440, 440, 448, 455, 535, 542, 551, 560, 563, 566, 573, 575, 584, 588, 591, 597, 628, 633, 637, 652, 655, 662, 929, 934, 943, 948, 955, 960, 966, 977, 977, 984, 1053, 1058, 1065, 1074, 1080, 1096, 1118, 1120, 1139, 1189, 1192, 1217, 1224, 1292], "permittivity_that_each_adds": [0.04, 0.01, 0.01, 0.04, 0.01, 0.0, 0.0, 0.02, 0.04, 0.02, 0.06, 0.03, 0.04, 0.03, 0.15, 0.12, 0.02, 0.07, 0.05, 0.03, 0.04, 0.1, 0.03, 0.21, 0.23, 0.08, 0.22, 0.02, 0.06, 0.46, 0.2, 0.2, 0.02, 0.01, 0.11, 0.18, 0.5, 0.04, 0.24, 0.32, 0.27, 0.51, 0.01, 0.03, 0.03, 0.02, 0.05, 0.01, 0.01, 0.0, 0.0, 0.0, 0.0, 0.0, 0.0, 0.01, 0.01, 0.0, 0.01, 0.0, 0.01, 0.0, 0.0, 0.01, 0.01, 0.0, 0.0, 0.0, 0.0, 0.03, 0.0, 0.03, 0.0, 0.0, 0.0, 0.22, 0.26, 0.28, 0.03, 0.12, 0.05, 0.05, 0.02, 0.03, 0.02, 0.05, 0.01, 0.02, 0.02, 0.01, 0.03, 0.0, 0.01, 0.0, 0.05, 0.05, 0.0, 0.01, 0.0], "other_optical_frequencies_cm-1": [], "highest_polar_longitudinal_frequency_cm-1": 1296}, "ground_state": {"method": "r²SCAN+U", "program": "dft", "energy_above_hull_meV_per_atom": 0, "magnetic_order": "ferromagnetic", "kind_of_order_is_decided_in_this_method": false}, "notes_on_the_results": {"notes": ["Of the 6.47 that the ions add to the mean permittivity, 0.51 comes from the vibration at 341 cm⁻¹ (kinetic energy 80% O and 12% Mn). The lowest vibration that adds 0.1 or more is at 157 cm⁻¹ (63% O, 22% P and 13% Ta), and adds 0.15. The polar vibrations' mean frequency, weighted by what each adds and taken over inverse squares, is 268 cm⁻¹. That leaves out those under 98 cm⁻¹, which together add only 0.06.", "The lowest optical vibration's kinetic energy is 85% O, and the highest one's 63% O and 37% P.", "Where the gap without exact exchange is narrow or closed, as it is here, HSE06's electronic permittivity can be far off.", "For comparison, the crystal was relaxed again and calculated wholly in PBEsol, with a U of 3.9 eV on Mn. Its volume there is 1.1% larger. Its gap on the k-mesh is then 1.30 eV. That gives a mean electronic permittivity of 3.44 and a static one of 10.2, with the lowest vibration at 53 cm⁻¹. That relaxation, and any run in PBEsol with phonons or Berry phases, count in this record's times, but not in its values.", "The remaining notes are on the crystal's structure and ground state.", "The crystal's relaxation began in space group R3 with 34 atoms in the primitive cell, and didn't keep that symmetry.", "The magnetic order is undecided, since the lowest states are too close to rank with confidence. The spins lie 8.6 Å or more apart and hardly couple, so they would be paramagnetic at all but the lowest temperatures.", "The gap depends on the order: in r²SCAN+U and on the same k-points, another state, with opposed spins and no net moment, has a gap that is 0.08 eV wider."]}, "run_times": {"this_property": ["r²SCAN+U finite-difference Γ-point phonons with their ground state (34 atoms, 48 k-points, spin-polarised): 2.3 h on 16 vCPUs (Intel Xeon).", "r²SCAN+U single point with Berry-phase polarisation, 205 runs (34 atoms, 5×5×5 k-mesh, spin-polarised): 52 s to 5.3 min each on 16 vCPUs, summing to 5.8 h.", "HSE06 single point (34 atoms, 3×3×3 k-mesh, spin-polarised): 14 min on 16 vCPUs (AMD EPYC).", "HSE06 DFPT permittivity and Born charges with their ground state (34 atoms, 3×3×3 k-mesh, further k-points of its own for the field's response, spin-polarised): 23 min on 32 vCPUs (AMD EPYC).", "PBEsol+U single point, 2 runs (34 atoms, 3×3×3 k-mesh, spin-polarised): 14 s each on 16 vCPUs (AMD EPYC).", "PBEsol+U search for the lowest filling of the orbitals (34 atoms, 8 k-points, spin-polarised, light settings): 76 s on 4 vCPUs (Intel Xeon).", "PBEsol+U relaxation, 2 runs (34 atoms, spin-polarised): 51 s (100 k-points, 2 steps) and 93 s (3×3×3 k-mesh, 19 steps) on 16 vCPUs (AMD EPYC).", "PBEsol+U single point with band energies, 2 runs (34 atoms, 100 k-points, spin-polarised): 82 s (bands at 73 k-points) and 83 s (bands at 120 k-points) on 16 vCPUs (AMD EPYC).", "PBEsol+U DFPT Γ-point phonons, permittivity and Born charges with their ground state (34 atoms, 48 k-points, further k-points of its own for the field's response, spin-polarised): 37 min on 16 vCPUs (Intel Xeon).", "Together these used 156 vCPU-hours."]}}